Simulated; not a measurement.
{"formula": "SrPdH3", "space_group": "Pm-3m", "property": "relaxed structure and formation energy", "method": {"name": "r²SCAN", "program": "dft", "known_error": "On compounds other than oxides and halides in our tests, it missed measured formation enthalpies by 0.06 eV per atom and volumes by 1.6% on average. Its competing phases and elements may have used any of our builds. Put on one zero, their energies agreed within 0.13 meV per atom in nine of ten, but about one magnetic run in fifty ended in another state."}, "notes": ["A learned potential took the relaxation's first steps, and DFT finished it. No distortion of lower symmetry was looked for, except any that an order of spins or orbitals brings, so the crystal may be unstable against one.", "The hull is built from a list of measured and predicted phases of these elements, in the same method. Most of those were relaxed by a learned potential and then loosely by DFT, which in a few left the potential's cell as it was.", "In our tests the cohesive energies of 22 transition metals missed by 0.4 eV per atom on average, and a compound carries its elements' errors in proportion.", "The states at the Fermi level are averaged over about 0.1 eV.", "The formation energy leaves out zero-point energy, which matters with so much hydrogen.", "The formation energy is relative to fcc Sr (ferromagnetic in r²SCAN, unlike the real metal; the moments lower that metal by about 8 meV per Sr atom), fcc Pd (ferromagnetic in r²SCAN, unlike the real metal; the moments lower that metal by about 10 meV per Pd atom) and H₂ molecules.", "Our list of phases has no other structure of this formula, so none was compared.", "The relaxed crystal is itself among the listed phases, one from the Materials Project."], "values": {"formation_energy_eV_per_atom": -0.581, "energy_above_hull_meV_per_atom": 0, "cohesive_energy_eV_per_atom": 3.16, "band_gap_eV": 0.0, "states_at_fermi_level_per_eV_per_atom": 0.13, "unenhanced_sommerfeld_coefficient_mJ_per_K2_per_mol_of_atoms": 0.3, "density_g_per_cm3": 5.85, "volume_Å3_per_atom": 11.18, "magnetic_order": "none", "dimensions_of_bonding": 3, "is_polar": false, "nearest_neighbours_Å": {"Pd–H": 1.91, "Sr–H": 2.7}, "neighbours": {"Sr": "12 H at 2.70 Å [SrH₁₂ cuboctahedron]", "Pd": "6 H at 1.91 Å [PdH₆ octahedron]", "H": "2 Pd at 1.91 Å (180° apart) and 4 Sr at 2.70 Å"}, "shortest_distances_of_other_pairs_Å": {"Sr–Pd": 3.31, "Sr–Sr": 3.82, "Pd–Pd": 3.82}, "lowest_mixture_of_other_formulas": [{"formula": "Sr2PdH6", "space_group": "Cmce", "share_of_atoms": 0.853, "formation_energy_eV_per_atom": -0.582, "structure_is_by_analogy": true}, {"formula": "Sr2Pd17H3", "space_group": "R-3m", "share_of_atoms": 0.116, "formation_energy_eV_per_atom": -0.252, "structure_is_from": "Alexandria"}, {"formula": "PdH", "space_group": "F-43m", "share_of_atoms": 0.032, "formation_energy_eV_per_atom": -0.11, "structure_is_from": "OQMD"}], "energy_above_that_mixture_meV_per_atom": -52}, "structure": {"cell": {"a": 3.824}, "sites": [["Sr", "1a", 0, 0, 0], ["Pd", "1b", 0.5, 0.5, 0.5], ["H", "3c", 0, 0.5, 0.5]], "relaxed_in": "r²SCAN", "before_relaxation": {"source": "a calculated one from the Materials Project", "space_group": "Pm-3m", "cell": {"a": 3.828}, "sites": [["Sr", "1a", 0, 0, 0], ["Pd", "1b", 0.5, 0.5, 0.5], ["H", "3c", 0, 0.5, 0.5]]}}, "notes_on_the_results": {"notes": ["Through its 12 H, Sr shares faces with 6 Sr and 8 Pd, and corners with 12 Sr. Through its 6 H, Pd shares faces with 8 Sr, and corners with 6 Pd (Pd–H–Pd 180°).", "The PdH in the mixture lies 51 meV per atom below a measured form, which is in space group Fm-3m (COD 1539199).", "No moments survive from a start with parallel spins."]}, "run_times": {"relaxation_and_ground_state": ["r²SCAN single point, 4 runs (5 atoms): from 2 s (9×9×9 k-mesh, light settings) to 4 s (9×9×9 k-mesh, spin-polarised, light settings) on 4 vCPUs, summing to 12 s.", "r²SCAN relaxation (5 atoms, 686 k-points, 5 steps): 7 s on 4 vCPUs (Intel Xeon).", "r²SCAN single point with band energies (5 atoms, 864 k-points, bands at 140 k-points): 3 s on 4 vCPUs (AMD EPYC).", "Together these used 88 vCPU-seconds."]}}